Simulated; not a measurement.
{"formula": "Cs2GeS3", "space_group": "C2/m", "property": "electric field gradients and quadrupole couplings", "method": {"name": "r²SCAN+rVV10", "program": "dft", "known_error": "In our tests on 74 crystals, 83 quadrupole couplings of various elements lay typically 10% from the measured ones, and within 25% four times in five, though small ones can be far off."}, "notes": ["The gradients are for atoms at rest. Vzz is the tensor's principal value of largest size. A coupling is the size of eQVzz/h, for the isotope's tabulated quadrupole moment Q (Stone, IAEA, INDC(NDS)-0833, 2021). A site's number counts its element's sites in the structure's order.", "The remaining notes are on the crystal's structure and ground state.", "The gap in r²SCAN+rVV10 is typically 20 to 30% too narrow, by our tests."], "caution": "Some of these results are doubtful; see the notes after them.", "values": {"sites": {"Cs1": {"Vzz_1e21_V_per_m2": 8.41, "asymmetry": 0.21, "isotope": "133Cs", "quadrupole_coupling_size_MHz": 0.698, "highest_NQR_line_MHz": 0.149}, "Cs2": {"Vzz_1e21_V_per_m2": 5.24, "asymmetry": 0.02, "isotope": "133Cs", "quadrupole_coupling_size_MHz": 0.434, "highest_NQR_line_MHz": 0.093}, "Ge": {"Vzz_1e21_V_per_m2": -9.38, "asymmetry": 0.83, "isotope": "73Ge", "quadrupole_coupling_size_MHz": 44.5, "highest_NQR_line_MHz": 6.98}, "S1": {"Vzz_1e21_V_per_m2": -14.3, "asymmetry": 0.57, "Vzz_axis": "at 90° to its shortest bond (to Ge)", "isotope": "33S", "quadrupole_coupling_size_MHz": 24.0, "highest_NQR_line_MHz": 12.6}, "S2": {"Vzz_1e21_V_per_m2": 16.3, "asymmetry": 0.17, "Vzz_axis": "towards a neighbouring Ge", "isotope": "33S", "quadrupole_coupling_size_MHz": 27.4, "highest_NQR_line_MHz": 13.8}, "S3": {"Vzz_1e21_V_per_m2": 17.0, "asymmetry": 0.13, "Vzz_axis": "along c (towards a neighbouring Ge)", "isotope": "33S", "quadrupole_coupling_size_MHz": 28.5, "highest_NQR_line_MHz": 14.3}}}, "structure": {"cell": {"a": 13.687, "b": 7.159, "c": 9.911, "beta": 124.47}, "sites": [["Cs", "4i", 0.0798, 0, 0.3576], ["Cs", "4i", 0.2997, 0, 0.1835], ["Ge", "4i", 0.3847, 0, 0.819], ["S", "4g", 0, 0.2659, 0], ["S", "4i", 0.2111, 0, 0.7753], ["S", "4i", 0.3912, 0, 0.6065]], "relaxed_in": "r²SCAN+rVV10", "starting_structure": "a calculated one, made by putting other elements into a structure from the Materials Project or the Crystallography Open Database and relaxing it with the learned potential PET-OMat"}, "ground_state": {"method": "r²SCAN+rVV10", "program": "dft", "energy_above_hull_meV_per_atom": 0, "magnetic_order": "none"}, "notes_on_the_results": {"notes": ["By Löwdin's projections, S1's p orbital along the axis of Vzz holds 1.78 electrons, and the two across it 1.40 each on average; S2's p orbital along the axis of Vzz holds 1.27 electrons, and the two across it 1.70 each on average; S3's p orbital along the axis of Vzz holds 1.26 electrons, and the two across it 1.70 each on average. These counts move charge from anions to cations, so they compare only between sites with like neighbours, and to about 0.03 electron. In our tests such counts followed large changes of a gradient, but not always those of about 10%.", "Where the asymmetry is near 1, Vzz's sign and axis say little."]}, "run_times": {"this_property": ["r²SCAN+rVV10 single point with electric field gradients (12 atoms, 108 k-points): 9 s on 16 vCPUs (AMD EPYC).", "r²SCAN+rVV10 single point (12 atoms, 108 k-points): 10 s on 16 vCPUs (AMD EPYC).", "Together these used 5.1 vCPU-minutes."]}}